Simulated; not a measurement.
{"formula": "MoGe2", "space_group": "P6_222", "property": "relaxed structure and formation energy", "method": {"name": "r²SCAN", "program": "dft", "known_error": "On alloys and other crystals with few anions or none in our tests, it missed measured formation enthalpies by 0.05 eV per atom and volumes by 1.5% on average. Its competing phases and elements may have used any of our builds. Put on one zero, their energies agreed within 0.13 meV per atom in nine of ten, but about one magnetic run in fifty ended in another state."}, "notes": ["A learned potential took the relaxation's first steps, and DFT finished it. No distortion of lower symmetry was looked for, except any that an order of spins or orbitals brings, so the crystal may be unstable against one.", "The hull is built from a list of measured and predicted phases of these elements, in the same method. Most of those were relaxed by a learned potential and then loosely by DFT, which in a few left the potential's cell as it was.", "In our tests the cohesive energies of 22 transition metals missed by 0.4 eV per atom on average, and a compound carries its elements' errors in proportion.", "The formation energy is relative to bcc Mo and diamond Ge."], "caution": "Some of these results are doubtful; see the notes after them.", "values": {"formation_energy_eV_per_atom": -0.051, "energy_above_hull_meV_per_atom": 93, "cohesive_energy_eV_per_atom": 4.51, "band_gap_eV": 0.0, "states_at_fermi_level_per_eV_per_atom": 0.07, "unenhanced_sommerfeld_coefficient_mJ_per_K2_per_mol_of_atoms": 0.16, "density_g_per_cm3": 8.88, "volume_Å3_per_atom": 15.03, "magnetic_order": "none", "dimensions_of_bonding": 3, "is_polar": false, "nearest_neighbours_Å": {"Ge–Ge": 2.65, "Mo–Ge": 2.65}, "neighbours": {"Mo": "10 Ge (4 at 2.65, 4 at 2.77 and 2 at 2.78 Å) and 4 Mo at 3.30 Å", "Ge": "5 Ge (2 at 2.65, 1 at 2.77 and 2 at 2.78 Å) and 5 Mo (2 at 2.65, 2 at 2.77 and 1 at 2.78 Å)"}, "lowest_mixture_of_other_formulas": [{"formula": "Ge", "share_of_atoms": 0.556}, {"formula": "Mo3Ge", "space_group": "Pm-3n", "share_of_atoms": 0.444, "formation_energy_eV_per_atom": -0.155, "structure_is_from": "the Materials Project"}], "energy_above_that_mixture_meV_per_atom": 18}, "measured": ["Measured on MoGe2 (phase not stated): band gap 0 eV (metallic, no gap).", "Measured on MoGe2 (β, MoSi2 type, I4/mmm): density 8.91 g/cm³ (X-ray).", "Measured on Ge2Mo (Pnma): volume 15.65 Å³/atom (diffraction)."], "structure": {"cell": {"a": 4.805, "c": 6.767}, "sites": [["Mo", "3c", 0.5, 0, 0], ["Ge", "6i", 0.1665, 0.333, 0]], "relaxed_in": "r²SCAN", "before_relaxation": {"source": "a calculated one from the Alexandria database", "space_group": "P6_222", "cell": {"a": 4.845, "c": 6.82}, "sites": [["Mo", "3c", 0.5, 0, 0], ["Ge", "6i", 0.1667, 0.3334, 0]]}}, "notes_on_the_results": {"notes": ["The states at the Fermi level are averaged over about 0.1 eV. Its bands overlap so little that this average may be what gives it most of them, so they and the Sommerfeld coefficient are only rough.", "The crystal lies 93 meV per atom above another structure of this formula, a measured one (COD 1528384) in space group Pnma. That structure has a formation energy of −0.144 eV per atom and 15.7 Å³ per atom, and is listed with 12 atoms in its primitive cell. On its own mesh of k-points, that structure's gap is zero in r²SCAN.", "The relaxed crystal is itself among the listed phases, one built by analogy with a form of MoSi₂.", "No lower state came from starting with parallel spins.", "Any gap is under 0.05 eV, as the valence and conduction bands touch or nearly do. They are at most 0.02 eV apart.", "Its bands, in r²SCAN, touch or overlap only slightly, and that functional can close a real gap."]}, "run_times": {"relaxation_and_ground_state": ["The learned potential PET-MAD, first guess at the structure, which DFT may not use (9 atoms): 11 s on 4 vCPUs (AMD EPYC).", "r²SCAN single point, 6 runs (9 atoms): from 10 s (384 k-points, light settings) to 18 s (384 k-points, spin-polarised, light settings) on 4 vCPUs (AMD EPYC), summing to 81 s.", "r²SCAN relaxation (9 atoms, 180 k-points, 5 steps): 13 s on 4 vCPUs (AMD EPYC).", "r²SCAN single point with band energies, 3 runs (9 atoms, 384 k-points): from 12 s (bands at 15 k-points) to 25 s (bands at 153 k-points) on 4 vCPUs (AMD EPYC), summing to 53 s.", "r²SCAN single point with band energies (9 atoms, 384 k-points, bands at 406 k-points): 15 s on 16 vCPUs (AMD EPYC).", "Together these used 15 vCPU-minutes."]}}